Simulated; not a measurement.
{"formula": "La3Mg4Pd4", "space_group": "Immm", "property": "plasma frequency and Fermi velocity", "method": {"name": "r²SCAN", "program": "The DFT code and BoltzTraP2 26.3.1", "known_error": "In our tests on 28 metals, its plasma frequencies missed the measured ones by 13% in the median and were mostly too high, most of all in the magnets Fe and FeSn, at 1.7 and 2.6 times the measured."}, "notes": ["BoltzTraP2 interpolated the bands from 1151 irreducible k-points. The sums over the Fermi surface are at 300 K, without spin–orbit coupling. The plasma frequency is Drude's, unscreened. All electrons are taken to have one mean free path λ, which isn't calculated. Correlations that make electrons heavier are left out."], "structure": {"cell": {"a": 4.103, "b": 8.178, "c": 15.002}, "sites": [["La", "2a", 0, 0, 0], ["La", "4j", 0.5, 0, 0.3827], ["Mg", "8l", 0, 0.3102, 0.3239], ["Pd", "4h", 0, 0.2033, 0.5], ["Pd", "4i", 0, 0, 0.23]], "relaxed_in": "r²SCAN", "starting_structure": "a calculated one from the Alexandria database"}, "values": {"plasma_frequency_eV": 3.26, "rms_fermi_velocity_1e5_m_per_s": 4.1, "resistivity_times_mean_free_path_1e-16_ohm_m2": 20.1, "lowest_plasma_frequency_eV": 2.87, "highest_plasma_frequency_eV": 3.69, "resistivity_times_mean_free_path_along_best_axis_1e-16_ohm_m2": 16.5, "resistivity_times_mean_free_path_along_worst_axis_1e-16_ohm_m2": 24.8}, "ground_state": {"method": "r²SCAN", "program": "dft", "energy_above_hull_meV_per_atom": 18, "magnetic_order": "none"}, "notes_on_the_results": {"notes": ["The plasma frequency is 3.69 eV along a, 3.16 along b and 2.87 along c, with a root mean square of 3.26. On their own k-mesh, these sums have 0.55 states per eV and atom at the Fermi level.", "The resistivity times λ is 16.5 × 10⁻¹⁶ Ω m² along a, 20.7 along b and 24.8 along c, with a harmonic mean of 20.1."]}, "run_times": {"this_property": ["r²SCAN single point with band energies, 7 runs (11 atoms, 192 k-points): from 9 s (bands at 60 k-points) to 58 s (bands at 1,151 k-points) on 16 vCPUs (AMD EPYC), summing to 2.9 min.", "BoltzTraP2, band interpolation and Boltzmann transport, 4 runs (11 atoms, 8 bands): from 4 s (60 irreducible k-points) to 9 s (1,151 irreducible k-points) on 4 vCPUs (AMD EPYC), summing to 22 s.", "Together these used 48 vCPU-minutes."]}}